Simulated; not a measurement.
{"material": "amorphous SiO₂/largely crystalline HfO₂ with an oxide layer of 50% In and 50% La, at 10.9×10¹⁴ cations/cm²", "family": "thinner and thicker dipole layers between amorphous silica and largely crystalline hafnia", "design": {"dopant": "In", "codopant": "La", "share": 50, "cations": 12}, "added_cations_1e14_per_cm2": {"In": 5.44, "La": 5.44}, "method": "Learned potentials made this structure. NEP89 quenched the two films, and PET-MAD relaxed them, and then, with every mass set to 25 u, melted the middle of the stack at 5000 K, held it at 3200 K for 4.5 ps, cooled it to 1400 K in 9 ps and then to 100 K, and relaxed it. r²SCAN at 500 eV (PAW, Γ point, dipole correction) then relaxed it for up to 12 steps, towards 0.12 eV/Å. Atoms tagged 0 stayed where the potentials put them, and those tagged 2 moved as one body. The undoped stacks' and crystalline oxides' values were calculated beforehand in the DFT code, with the same PAW files. A threshold shift is the vacuum step of a blank, which is the same stack with a layer of HfO₂, less this stack's. The blank's layer has as many cations as this one. What HSE06 adds to the blank is taken from a blank with eight. No cell was tested for whether bonds still join the silica to the hafnia.", "check_against_measurements": "At this dose the method failed its check. With La, Al and Y, mean shifts from the blank were 0.37 V off, where predicting no shift gives 0.29, though the three came out in the measured order. From the stack with no layer, which wasn't the check's zero, they were 0.20 V off. The measured values were interpolated or scaled from other doses, and the other elements and quantities are unchecked at this one. No measured shift was compared for In. Measured with La alone, in other stacks: −55 mV for each 10¹⁴/cm² (Suarez-Segovia et al., IEEE Electron Device Letters), and −0.35 V from a cap of unknown dose (Sato et al., VLSI Symposium 2008).", "limits": "There is no silicon channel, gate metal or fixed charge, and the layer was put at the interface by hand. The potentials have no explicit long-range electrostatics. PET-MAD's energies favour large dipoles more than r²SCAN's do, so it probably exaggerates differences between layers. The slab's free faces can set its gap. The melt's height is fixed by an assumed volume for each oxide, which the added thickness mostly repeats.", "note": "This is one small glass. Its step scatters from glass to glass by 0.6 to 1.2 V, depending on the layer, so only the mean of many is a prediction. A state's shares are as the DFT code divides it among the atoms, and another division would give other shares.", "zero_of_the_shifts": "The blank only adds HfO₂ to HfO₂, which should shift nothing, yet its vacuum step lies 0.41 ± 0.05 V from that of the stack with no layer, for an unknown cause. So the zero of these shifts is unsure by about that much, and those from the blank were mostly more negative than the measured ones.", "threshold_shift_of_all_cells_V": {"mean": -0.712, "standard_error": 0.066, "cells": 126, "mean_from_the_stack_with_no_layer": -0.309}, "left_out_of_the_mean_because": "the gap was under 0.2 eV", "r2SCAN": {"vacuum_step_hafnia_less_silica_eV": -0.883, "slab_gap_eV": 0.023, "highest_filled_state_shares": {"O": 0.79, "Si": 0.01, "Hf": 0.02, "La": 0.01, "In": 0.18}, "lowest_empty_state_shares": {"O": 0.78, "Si": 0.01, "Hf": 0.01, "La": 0.01, "In": 0.19}, "threshold_shift_V": -1.246, "largest_force_left_eV_per_angstrom": 0.048, "dopants": {"In": {"effective_coordination_number": 4.46, "oxygen_bond_angstrom": 2.114, "share_of_its_oxygens_on_Si": 0.48, "share_of_its_oxygens_on_Hf": 0.4}, "La": {"effective_coordination_number": 5.84, "oxygen_bond_angstrom": 2.461, "share_of_its_oxygens_on_Si": 0.5, "share_of_its_oxygens_on_Hf": 0.47}}, "Si_O_Si_bridges": 39, "oxygens_on_one_Si": 18, "O_O_bonds": 0}, "structure_from_the_learned_potentials": {"cell_angstrom": [10.5, 10.5, 31.0], "elements": "O Si O O O O O O O O O O O Si Si Si O O Si Si O O O O Si Si O Si Si O Si O Si O O O O Si O Si Si O O O Si O O O O O Si O O O O O O O Si O Si O Si O O Si Si Si Si O O O O Hf O O O Hf O O O Hf O O Hf O O Hf Hf O O Hf O O O O Hf O O O O Hf Hf O Hf O Hf Hf O Hf O O O Hf O O Hf O O Hf O O O Hf Hf O Hf O O O O Hf Hf O O Hf O O O O O Hf O O La La In O O O O O La O O O In O La O O O La O O In O La In O In O In O", "tags": "100110001110111100110010000011100110110001111101011010011110000111001100121121222111221122211111122121222221211212221121221121112212211221112221111111111111111111111111111111", "positions_angstrom": [[8.059, 0.154, 10.882], [8.002, 7.991, 6.254], [7.133, 3.147, 7.625], [8.056, 6.461, 9.622], [1.415, 6.236, 10.997], [8.863, 3.274, 5.717], [6.727, 7.056, 5.867], [1.797, 2.548, 8.704], [0.444, 3.833, 18.061], [3.969, 4.069, 15.46], [3.383, 7.907, 10.165], [3.029, 1.208, 6.79], [10.295, 9.989, 12.274], [6.666, 10.161, 11.644], [5.121, 3.786, 16.589], [3.645, 7.148, 13.981], [7.755, 9.486, 5.592], [6.931, 1.698, 5.368], [4.984, 5.164, 11.845], [1.258, 5.63, 12.542], [6.109, 5.636, 8.0], [7.339, 0.576, 7.728], [0.03, 3.14, 10.578], [2.779, 5.827, 8.605], [5.842, 5.8, 6.413], [6.678, 1.872, 8.495], [9.803, 2.257, 8.173], [6.895, 0.259, 6.169], [4.624, 8.852, 9.638], [1.739, 4.059, 12.815], [0.041, 3.175, 16.617], [10.271, 7.116, 8.385], [10.006, 3.238, 6.854], [10.149, 5.502, 12.819], [5.422, 3.612, 12.104], [5.298, 10.439, 6.172], [6.167, 5.731, 10.886], [6.66, 2.558, 11.716], [10.113, 4.796, 7.3], [2.876, 5.554, 7.006], [8.895, 7.682, 9.043], [6.827, 2.345, 10.076], [1.377, 3.491, 15.776], [0.092, 0.579, 9.923], [9.606, 10.136, 10.818], [8.981, 10.158, 14.562], [8.03, 8.326, 7.838], [4.846, 6.143, 13.174], [1.516, 6.285, 6.421], [9.106, 9.693, 19.861], [10.368, 0.063, 13.813], [4.183, 9.732, 8.337], [6.249, 1.095, 12.386], [0.881, 2.665, 6.205], [4.234, 6.1, 6.282], [9.428, 8.664, 10.181], [2.186, 6.578, 13.479], [5.354, 9.87, 10.677], [2.777, 6.37, 10.134], [3.01, 3.944, 6.812], [10.464, 6.344, 6.961], [6.355, 4.455, 5.597], [4.367, 0.51, 7.375], [10.101, 1.621, 16.775], [1.178, 10.008, 14.591], [6.463, 6.352, 9.414], [2.219, 2.569, 7.124], [7.271, 3.165, 6.012], [0.342, 2.129, 9.417], [5.766, 7.788, 9.251], [9.401, 7.14, 5.955], [5.075, 1.674, 8.278], [7.506, 7.221, 21.9], [9.192, 10.061, 25.204], [3.88, 9.92, 21.581], [9.846, 1.63, 19.822], [5.691, 8.598, 23.811], [9.168, 5.766, 21.488], [2.192, 0.821, 23.624], [2.192, 3.346, 23.812], [7.442, 0.855, 25.58], [7.35, 8.352, 20.129], [3.691, 5.276, 10.923], [10.125, 9.384, 17.467], [7.441, 7.479, 24.101], [3.94, 6.105, 25.572], [5.651, 7.12, 20.093], [3.956, 3.237, 20.242], [2.192, 10.063, 25.206], [3.943, 8.913, 25.632], [9.19, 0.815, 23.621], [5.642, 0.468, 21.471], [7.498, 1.897, 21.874], [0.904, 6.693, 17.304], [0.449, 2.005, 21.987], [9.168, 4.374, 19.887], [9.126, 0.57, 18.213], [3.942, 0.855, 25.576], [2.192, 8.596, 23.813], [0.417, 9.928, 21.731], [5.692, 6.072, 23.619], [2.226, 5.83, 21.504], [3.941, 2.23, 24.105], [9.191, 3.341, 23.816], [5.692, 4.814, 25.201], [7.438, 3.665, 25.631], [3.94, 7.482, 24.102], [0.54, 3.302, 20.143], [7.44, 8.913, 25.627], [3.897, 8.364, 20.133], [3.886, 1.972, 21.998], [0.443, 3.662, 25.631], [7.468, 4.71, 21.817], [5.692, 10.064, 25.204], [9.193, 8.592, 23.813], [0.439, 6.103, 25.581], [9.176, 0.582, 21.505], [3.881, 7.22, 21.94], [9.195, 6.065, 23.62], [2.166, 0.613, 21.423], [2.186, 6.07, 23.622], [3.942, 3.664, 25.63], [0.409, 7.247, 21.986], [0.418, 8.465, 20.335], [0.441, 7.476, 24.106], [2.077, 7.198, 20.038], [5.713, 5.728, 21.528], [2.212, 2.001, 19.975], [0.442, 8.912, 25.632], [7.441, 6.106, 25.572], [0.488, 4.71, 21.641], [2.191, 4.814, 25.204], [7.44, 2.228, 24.106], [5.668, 9.624, 19.739], [2.323, 4.538, 19.791], [0.442, 2.227, 24.105], [5.691, 3.347, 23.81], [3.916, 4.67, 21.771], [7.541, 1.789, 18.689], [2.066, 9.664, 19.738], [5.694, 0.821, 23.624], [9.192, 4.813, 25.204], [0.439, 0.853, 25.576], [5.677, 4.334, 20.013], [1.885, 8.853, 16.876], [2.512, 5.17, 17.315], [8.343, 8.836, 16.229], [7.383, 7.83, 18.046], [3.826, 8.692, 13.569], [6.505, 8.034, 15.319], [3.644, 6.96, 15.597], [6.068, 2.554, 16.103], [5.411, 0.811, 17.776], [7.395, 9.889, 21.62], [7.937, 3.075, 12.58], [8.994, 7.016, 15.485], [3.264, 0.045, 14.303], [4.26, 3.236, 17.922], [9.238, 5.973, 17.548], [10.284, 1.722, 13.753], [9.205, 3.898, 16.026], [5.875, 5.18, 16.932], [7.638, 7.064, 13.641], [9.281, 7.116, 19.915], [7.02, 8.886, 12.517], [10.06, 3.401, 12.496], [3.652, 10.376, 16.357], [8.064, 1.897, 15.105], [7.413, 3.205, 20.178], [3.883, 7.893, 18.124], [5.49, 7.256, 16.941], [7.58, 0.182, 16.834], [2.714, 2.857, 14.286], [5.272, 1.682, 19.949]]}, "structure_after_r2SCAN": {"cell_angstrom": [10.5, 10.5, 31.0], "elements": "O Si O O O O O O O O O O O Si Si Si O O Si Si O O O O Si Si O Si Si O Si O Si O O O O Si O Si Si O O O Si O O O O O Si O O O O O O O Si O Si O Si O O Si Si Si Si O O O O Hf O O O Hf O O O Hf O O Hf O O Hf Hf O O Hf O O O O Hf O O O O Hf Hf O Hf O Hf Hf O Hf O O O Hf O O Hf O O Hf O O O Hf Hf O Hf O O O O Hf Hf O O Hf O O O O O Hf O O La La In O O O O O La O O O In O La O O O La O O In O La In O In O In O", "tags": "100110001110111100110010000011100110110001111101011010011110000111001100121121222111221122211111122121222221211212221121221121112212211221112221111111111111111111111111111111", "positions_angstrom": [[8.115, 0.21, 10.811], [8.002, 7.991, 6.254], [7.133, 3.147, 7.625], [8.044, 6.481, 9.673], [1.327, 6.32, 10.868], [8.863, 3.274, 5.717], [6.727, 7.056, 5.867], [1.797, 2.548, 8.704], [0.216, 3.821, 17.64], [3.858, 4.102, 15.055], [3.368, 7.947, 10.158], [3.029, 1.208, 6.79], [10.382, 9.975, 12.137], [6.73, 10.158, 11.54], [4.975, 3.756, 16.216], [3.602, 7.066, 13.787], [7.755, 9.486, 5.592], [6.931, 1.698, 5.368], [4.902, 5.085, 11.754], [1.14, 5.678, 12.374], [6.109, 5.636, 8.0], [7.339, 0.576, 7.728], [-0.045, 3.082, 10.554], [2.779, 5.827, 8.605], [5.842, 5.8, 6.413], [6.678, 1.872, 8.495], [9.803, 2.257, 8.173], [6.895, 0.259, 6.169], [4.627, 8.87, 9.634], [1.572, 4.092, 12.612], [-0.102, 3.089, 16.211], [10.271, 7.116, 8.385], [10.006, 3.238, 6.854], [10.026, 5.59, 12.648], [5.263, 3.511, 12.017], [5.298, 10.439, 6.172], [6.134, 5.608, 10.832], [6.586, 2.558, 11.664], [10.113, 4.796, 7.3], [2.876, 5.554, 7.006], [8.895, 7.682, 9.043], [6.807, 2.344, 10.062], [1.288, 3.383, 15.452], [0.157, 0.536, 9.811], [9.65, 10.15, 10.717], [8.932, 10.134, 14.33], [8.03, 8.326, 7.838], [4.803, 6.063, 13.07], [1.516, 6.285, 6.421], [8.886, 9.668, 19.453], [10.328, 0.074, 13.645], [4.183, 9.732, 8.337], [6.325, 1.069, 12.374], [0.881, 2.665, 6.205], [4.234, 6.1, 6.282], [9.422, 8.661, 10.167], [2.112, 6.546, 13.34], [5.375, 9.937, 10.62], [2.737, 6.426, 10.091], [3.01, 3.944, 6.812], [10.464, 6.344, 6.961], [6.355, 4.455, 5.597], [4.367, 0.51, 7.375], [9.983, 1.543, 16.428], [1.149, 10.02, 14.414], [6.458, 6.337, 9.408], [2.219, 2.569, 7.124], [7.271, 3.165, 6.012], [0.35, 2.112, 9.39], [5.759, 7.772, 9.309], [9.401, 7.14, 5.955], [5.075, 1.674, 8.278], [7.308, 7.188, 21.446], [9.002, 10.046, 24.753], [3.696, 9.921, 21.124], [9.606, 1.622, 19.415], [5.502, 8.582, 23.359], [8.992, 5.745, 21.062], [2.002, 0.805, 23.173], [2.003, 3.331, 23.361], [7.252, 0.84, 25.128], [7.174, 8.339, 19.724], [3.594, 5.294, 10.892], [9.966, 9.31, 17.134], [7.251, 7.464, 23.649], [3.75, 6.09, 25.12], [5.449, 7.117, 19.617], [3.768, 3.22, 19.827], [2.002, 10.048, 24.754], [3.753, 8.898, 25.18], [9.0, 0.8, 23.17], [5.485, 0.467, 21.064], [7.313, 1.878, 21.406], [0.705, 6.667, 16.926], [0.277, 1.984, 21.526], [8.97, 4.361, 19.458], [8.956, 0.527, 17.829], [3.752, 0.84, 25.124], [2.002, 8.581, 23.362], [0.238, 9.903, 21.266], [5.503, 6.057, 23.168], [2.036, 5.827, 21.055], [3.752, 2.215, 23.653], [9.002, 3.326, 23.364], [5.502, 4.799, 24.749], [7.249, 3.65, 25.179], [3.75, 7.466, 23.651], [0.35, 3.265, 19.741], [7.251, 8.898, 25.176], [3.725, 8.393, 19.732], [3.693, 1.95, 21.534], [0.253, 3.647, 25.179], [7.265, 4.702, 21.366], [5.503, 10.049, 24.753], [9.004, 8.577, 23.361], [0.249, 6.088, 25.129], [8.99, 0.545, 21.101], [3.704, 7.196, 21.486], [9.005, 6.05, 23.168], [1.976, 0.6, 20.988], [1.996, 6.054, 23.17], [3.753, 3.649, 25.179], [0.245, 7.224, 21.513], [0.232, 8.446, 19.88], [0.252, 7.46, 23.654], [1.935, 7.194, 19.549], [5.496, 5.73, 21.079], [2.025, 1.975, 19.518], [0.253, 8.897, 25.18], [7.251, 6.091, 25.12], [0.3, 4.689, 21.201], [2.002, 4.798, 24.752], [7.251, 2.213, 23.654], [5.556, 9.646, 19.361], [2.122, 4.514, 19.358], [0.252, 2.212, 23.653], [5.502, 3.332, 23.358], [3.716, 4.652, 21.325], [7.413, 1.877, 18.123], [1.866, 9.66, 19.265], [5.505, 0.806, 23.172], [9.002, 4.797, 24.753], [0.25, 0.838, 25.124], [5.48, 4.354, 19.561], [1.723, 8.856, 16.632], [2.299, 5.107, 16.954], [8.219, 8.759, 15.865], [7.246, 7.764, 17.643], [3.833, 8.576, 13.265], [6.442, 7.88, 14.937], [3.567, 6.939, 15.401], [5.856, 2.496, 15.697], [5.272, 0.769, 17.42], [7.23, 9.856, 21.261], [7.809, 3.211, 12.506], [8.83, 6.912, 15.136], [3.195, -0.109, 13.933], [4.072, 3.228, 17.513], [9.053, 5.853, 17.26], [10.236, 1.716, 13.562], [9.108, 3.799, 15.523], [5.782, 5.119, 16.567], [7.654, 6.848, 13.202], [9.116, 7.085, 19.481], [7.077, 8.818, 12.3], [9.932, 3.452, 12.43], [3.578, 10.462, 15.93], [7.876, 1.826, 14.794], [7.205, 3.187, 19.719], [3.841, 8.194, 17.696], [5.392, 7.2, 16.642], [7.401, 0.07, 16.498], [2.612, 2.865, 13.957], [5.186, 1.727, 19.548]]}, "run_times": ["melt and quench of 2 cells with the learned potential PET-MAD, 64 runs (174 atoms): 2,218 to 4,965 s each on 4 vCPUs (AMD EPYC, Intel Xeon).", "r²SCAN relaxation, 128 runs (174 atoms): 149 to 1,180 s each on 16 vCPUs (AMD EPYC, Intel Xeon).", "HSE06 single point, 4 runs (174 atoms): 470 to 795 s each on 16 vCPUs (AMD EPYC, Intel Xeon)."]}